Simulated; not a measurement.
{"formula": "La2Ni3IrGe4", "space_group": "P-4m2", "property": "Mössbauer parameters", "of": {"nucleus": "193Ir"}, "method": {"name": "r²SCAN", "program": "dft", "known_error": "These runs use the DFT code's usual PAW data, as the ground state did."}, "notes": ["The hyperfine field rests on the calculated magnetic order, leaves out its orbital and dipolar parts, which can be as large, and isn't given as a value. It has hardly been tested at this nucleus, and may be several times off.", "Spin–orbit coupling is left out, which can move the gradients at and beside Ir. In our tests it moved some heavy elements' by next to nothing, and Bi's in Bi₂Se₃ by over half.", "The gradients are those of the magnetic state, whose order, uneven filling of the orbitals or slight distortion can give a site a gradient or an asymmetry that the structure's symmetry forbids.", "The remaining notes are on the crystal's structure and ground state.", "r²SCAN can give a metal moments that are too large, or that the real one lacks, and can choose the wrong order."], "caution": "The crystal's structure or ground state is in some doubt; see the notes after the results.", "structure": {"cell": {"a": 4.183, "c": 9.956}, "sites": [["La", "2g", 0, 0.5, 0.257], ["Ni", "1a", 0, 0, 0], ["Ni", "2g", 0, 0.5, 0.6211], ["Ir", "1b", 0.5, 0.5, 0], ["Ge", "1c", 0.5, 0.5, 0.5], ["Ge", "1d", 0, 0, 0.5], ["Ge", "2g", 0, 0.5, 0.8664]], "relaxed_in": "r²SCAN", "starting_structure": "a calculated one from the Alexandria database"}, "values": {"sites": {"Ir": {"isomer_shift_mm_per_s": 0.07, "quadrupole_splitting_mm_per_s": -1.12, "Vzz_1e21_V_per_m2": -7.28, "asymmetry": 0, "Vzz_axis": "along c", "contact_hyperfine_field_T": null}}}, "ground_state": {"method": "r²SCAN", "program": "dft", "energy_above_hull_meV_per_atom": 15, "magnetic_order": "ferromagnetic", "kind_of_order_is_decided_in_this_method": false}, "notes_on_the_results": {"notes": ["The parameters are for atoms at rest. Velocities are for the γ ray of 73 keV. The splitting has the sign of eQVzz, for the ground level's tabulated quadrupole moment Q of +751 mb (Stone, IAEA, INDC(NDS)-0833, 2021).", "At Ir the calculation gives a contact hyperfine field of +36.7 T, counted as positive along the crystal's net spin moment.", "By Löwdin's projections in the DFT code, Ir's d orbitals hold 8.07 electrons, and dxy + dx²−y² − (dxz + dyz)/2 − dz² is −0.13, with z along the axis of Vzz. These counts move charge from anions to cations, so they compare only between sites with like neighbours, and to about 0.03 electron. A positive imbalance makes Vzz more positive, but uneven p orbitals, which aren't counted, often outweigh it.", "The isomer shift is against Ir metal, from the density at the nucleus by a straight line that is fitted to the measured shifts of 7 sites. So few sites make the known error itself unsure, and five of them are complex ions, which we calculated in salts of our own choice.", "The remaining notes are on the crystal's structure and ground state.", "The magnetic order is undecided, since the lowest states are too close to rank with confidence."]}, "run_times": {"this_property": ["r²SCAN single point with electric field gradients (10 atoms, 2,250 k-points, spin-polarised): 2.0 min on 16 vCPUs (Intel Xeon).", "r²SCAN single point with electric field gradients on a coarser k-mesh as a check (10 atoms, 1,152 k-points, spin-polarised): 8.6 min on 4 vCPUs (Intel Xeon).", "r²SCAN single point (10 atoms, 576 k-points, spin-polarised): 93 s on 16 vCPUs (Intel Xeon).", "Together these used 92 vCPU-minutes."]}}